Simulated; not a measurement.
{"formula": "VCo6Ga5", "space_group": "Cmmm", "property": "electric field gradients and quadrupole couplings", "method": {"name": "r²SCAN", "program": "dft", "known_error": "In our tests on 74 crystals, none a known magnet or with a U, 83 quadrupole couplings lay typically 10% from the measured ones, but small ones can be far off, and in four salts with nearly degenerate d orbitals Fe's Mössbauer splittings were mostly 1.6 to 3 times too large."}, "notes": ["The gradients are for atoms at rest. Vzz is the tensor's principal value of largest size. A coupling is the size of eQVzz/h, for the isotope's tabulated quadrupole moment Q (Stone, IAEA, INDC(NDS)-0833, 2021). A site's number counts its element's sites in the structure's order.", "The gradients are those of the magnetic state, whose order, uneven filling of the orbitals or slight distortion can give a site a gradient or an asymmetry that the structure's symmetry forbids. Where it makes a site's atoms differ, the largest is given. An NQR line leaves out the hyperfine field of that order, which would split it.", "The remaining notes are on the crystal's structure and ground state.", "r²SCAN puts the magnetic metals Cr, Fe and Co too low in energy beside many of their compounds, so one that has been made can seem unstable, most of all where that element is among its competing phases.", "r²SCAN can give a metal moments that are too large, or that the real one lacks, and can choose the wrong order."], "caution": "Some of these results are doubtful; see the notes after them.", "values": {"sites": {"V": {"Vzz_1e21_V_per_m2": 0.67, "asymmetry": 0.4, "isotope": "51V", "quadrupole_coupling_size_MHz": 0.848, "highest_NQR_line_MHz": 0.179}, "Co1": {"Vzz_1e21_V_per_m2": -1.34, "asymmetry": 0.68, "isotope": "59Co", "quadrupole_coupling_size_MHz": 13.6, "highest_NQR_line_MHz": 2.77}, "Co2": {"Vzz_1e21_V_per_m2": 2.55, "asymmetry": 0.41, "isotope": "59Co", "quadrupole_coupling_size_MHz": 25.9, "highest_NQR_line_MHz": 5.46}, "Ga1": {"Vzz_1e21_V_per_m2": -5.0, "asymmetry": 0.29, "Vzz_axis": "along c", "isotope": "69Ga", "quadrupole_coupling_size_MHz": 20.7, "highest_NQR_line_MHz": 10.5}, "Ga2": {"Vzz_1e21_V_per_m2": 1.79, "asymmetry": 0.53, "Vzz_axis": "along c", "isotope": "69Ga", "quadrupole_coupling_size_MHz": 7.42, "highest_NQR_line_MHz": 3.88}, "Ga3": {"Vzz_1e21_V_per_m2": 0.59, "asymmetry": 0.54, "Vzz_axis": "at 68° to its shortest bond (to Co)", "isotope": "69Ga", "quadrupole_coupling_size_MHz": 2.42, "highest_NQR_line_MHz": 1.27}}}, "structure": {"cell": {"a": 4.029, "b": 12.066, "c": 5.79}, "sites": [["V", "2a", 0, 0, 0], ["Co", "4l", 0, 0.5, 0.2462], ["Co", "8n", 0, 0.1652, 0.2477], ["Ga", "2d", 0, 0, 0.5], ["Ga", "4i", 0, 0.3351, 0], ["Ga", "4j", 0, 0.3332, 0.5]], "relaxed_in": "r²SCAN", "starting_structure": "a calculated one from the Alexandria database"}, "ground_state": {"method": "r²SCAN", "program": "dft", "energy_above_hull_meV_per_atom": 10, "magnetic_order": "antiferromagnetic"}, "notes_on_the_results": {"notes": ["By Löwdin's projections, Ga1's p orbital along the axis of Vzz holds 1.02 electrons, and the two across it 0.81 each on average; Ga2's p orbital along the axis of Vzz holds 0.81 electrons, and the two across it 0.89 each on average; Ga3's p orbital along the axis of Vzz holds 0.82 electrons, and the two across it 0.83 each on average. These counts move charge from anions to cations, so they compare only between sites with like neighbours, and to about 0.03 electron. In our tests such counts followed large changes of a gradient, but not always those of about 10%.", "At V, Co1 and Co2, a coarser mesh of k-points may change the gradient by up to a quarter, or by 0.04 × 10²¹ V/m² where it is small.", "The remaining notes are on the crystal's structure and ground state.", "In its magnetic order, a distortion strains the crystal by up to 1.8%, which is averaged out in the structure that is given."]}, "run_times": {"this_property": ["r²SCAN single point with electric field gradients, 2 runs (24 atoms, spin-polarised): 76 s (288 k-points) and 2.6 min (640 k-points) on 16 vCPUs (AMD EPYC).", "r²SCAN single point (24 atoms, 288 k-points, spin-polarised): 1.8 min on 16 vCPUs (AMD EPYC).", "Together these used 90 vCPU-minutes."]}}